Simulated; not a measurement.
{"formula": "BiCuP2Se6", "space_group": "R-3", "property": "point defect", "of": {"defect": "P vacancy", "site": ["P", "6c", 0, 0, 0.2205]}, "method": {"name": "r²SCAN+rVV10 supercell at one k-point, searched from several starting structures in PBEsol, corrected for its size, and set against HSE06's band edges", "program": "VASP 6.6.1, with our DFT code for the band edges and the permittivity, and pydefect 0.10.1 for the correction"}, "notes": ["Charges from +1 to −3 were calculated, in a supercell of 60 atoms whose images lie 11.4 Å apart. There, at one mean-value k-point, away from Γ, VASP relaxed 39 defect structures with PBEsol, and then, with r²SCAN+rVV10, the best at each charge that the defect held. A relaxation stops, often at its first step in the second functional, once it is predicted to gain under 4 meV more in the first or 8 meV in the second, and that gain is counted. One that runs out of steps may have up to 50 meV left. The size correction (after Kumagai and Oba) uses a static permittivity of 7.1 to 19.1 by axis. Of two sites it is on the one that is lowest at a charge of −3, by 0.00 eV in PBEsol. Its other charges were started only there, and on another site its levels may differ.", "Only the nearest neighbours are listed, so longer bonds may be left out.", "The remaining notes are on the crystal's structure and ground state.", "r²SCAN+rVV10 puts Cu's and Ag's filled d levels too high, so such a compound's gap is typically 0.6 to 1.1 eV too narrow, and can close.", "With spin–orbit coupling a gap in r²SCAN+rVV10 is usually too narrow, so it needn't be nearer the real one than the gap without."], "caution": "Some of these results are doubtful; see the notes after them.", "structure": {"cell": {"a": 6.569, "c": 40.469}, "sites": [["Bi", "6c", 0, 0, 0.0909], ["Cu", "6c", 0, 0, 0.3837], ["P", "6c", 0, 0, 0.2205], ["P", "6c", 0, 0, 0.2765], ["Se", "18f", 0.0059, 0.3544, 0.3723], ["Se", "18f", 0.0093, 0.6245, 0.1272]], "relaxed_in": "r²SCAN+rVV10", "starting_structure": "a calculated one from the Open Quantum Materials Database"}, "values": {"stable_charges": null, "transition_levels": null, "formation_energy_with_fermi_level_at_valence_band_top_eV": null, "formation_energy_with_fermi_level_in_mid_gap_eV": null}, "ground_state": {"method": "r²SCAN+rVV10", "program": "our DFT code", "energy_above_hull_meV_per_atom": 5, "magnetic_order": "none"}, "notes_on_the_results": {"notes": ["The band edges are HSE06's, by our DFT code, 1.9 eV apart. Aligned by the mean electrostatic potential, HSE06's valence-band top lies 0.27 eV below r²SCAN+rVV10's, and its conduction-band bottom 0.22 eV above r²SCAN+rVV10's, whose gap is 1.44 eV with the supercell's settings. These values leave out spin–orbit coupling, which narrows the ground state's gap by 0.24 eV. Unless it is said below, a deep level stays put while those edges move, so its depth changes by that edge's shift.", "The defect's levels aren't settled, since at a charge of −3 the whole cell rearranged. Started from the same rearrangement, the perfect supercell falls by 0.15 eV in PBEsol, so at the search's rough settings the crystal itself isn't stable.", "The study goes on without counting those runs of the defect, so none of the numbers below is settled. As the Fermi level rises through the gap, the defect's charge goes from +1 to 0, then −1, then −3. (+1/0) lies 0.86 eV above the valence-band top and 1.07 eV below the conduction-band bottom. (0/−1) lies 1.10 eV above the valence-band top and 0.84 eV below the conduction-band bottom. (−1/−3) lies 1.64 eV above the valence-band top and 0.30 eV below the conduction-band bottom. It takes more than one electron at once (negative U), and there the charge −2 lies 0.44 eV higher. But one of the defect's orbitals is on the border between those that move with their band edge and those that don't, which leaves its donor level, its acceptor level and its deepest level unsettled.", "At a charge of −3, one P atom nearby moves 1.2 Å, to lie between two empty sites, and then has 6 Se at 2.38 to 2.58 Å. At a charge of −1, one Se atom nearby moves 1.9 Å, into the empty site, and then has 1 P at 2.30 Å and 1 Se at 2.43 Å. At a charge of 0, with one unpaired electron and 49% of the atoms' spin on one Se, one Se atom nearby moves 2.0 Å, into the empty site, and then has 1 P at 2.30 Å and 1 Se at 2.42 Å. At a charge of +1, one Se atom nearby moves 2.1 Å, into the empty site, and then has 1 P at 2.26 Å and 1 Se at 2.40 Å, while one other Se atom moves 1.2 Å away from the site, and 5 atoms have between them formed 1 P–Se bond of 2.26 Å and 2 Se–Se bonds of 2.40 to 2.43 Å.", "Formation energy, not settled: 1.53 eV with the Fermi level in mid-gap (0.67 eV at the valence-band top and 0.10 eV at the conduction-band bottom), under the conditions of growth that favour the defect most, with a chemical potential, counted from the element at 0 K, of −0.11 eV for P, in equilibrium with solid PSe from the Materials Project, solid Cu₃PSe₄ from the Materials Project and solid Cu₂PSe₄ from OQMD. These energies put the crystal 5 meV per atom above its competing phases of other formulas, which is within the functional's error, so it is taken as level with them, which narrows the chemical potentials' range or fixes them.", "At a charge of +1 the defect can capture an electron from the conduction-band bottom, which frees 1.07 eV. Its luminescence isn't settled, since its level (+1/0) turns on whether one of its orbitals moves with a band edge, which is in doubt, so these numbers are only for information. The atoms then move, by 8.1 amu^½ Å in mass-weighted distance, and give 0.68 eV to phonons, so the emission peaks at 0.40 eV. Of that relaxation, 0.08 eV is the correction for the cell's size, mostly for the ions' polarisation beyond it. The motion and its forces are only those within the cell. By the forces that set off that motion, the phonons' mean energy is 14 meV, and so the Huang–Rhys factor is 48. That makes the band 0.23 eV wide at half its height in the cold, and 0.45 eV at 300 K. The two states' parabolas cross 0.06 eV up, which is the classical barrier to capture without light. Any error in HSE06's gap passes into these energies.", "At a charge of +1 and −3 at least one starting structure didn't settle, or rearranged the whole cell, and is left out. It didn't settle on every site, so a lower one may have been missed. At the higher charges, the vacancy's holes can bond the anions around it in many ways. So further starting structures brought those anions together, or moved one towards the empty site. The most promising new structures, if any, were also relaxed in r²SCAN+rVV10, and count where it finds them clearly lower. A still lower one isn't ruled out. That near the conduction-band bottom, and at so high a charge, (−1/−3) may not lie in the gap at all, given the error of the correction for the cell's size. Not every starting structure settled in the search for a distortion that traps a hole at a charge of −3, so a lower state at a charge of −2 may have been missed.", "These further numbers aren't settled. Another state at a charge of −3 isn't counted, since the whole cell rearranged. If it is counted, then by r²SCAN+rVV10's own states, at +1, 0, −1, −2 and −3, (−1/−3) lies 0.50 eV below the conduction-band bottom. A rearranged cell's energy may include the 0.15 eV that the perfect supercell gains too. At a charge of −2 the search for a trapped hole found one that is bound by 1.36 eV, but its level reached the gap's other edge, where this method can't follow it. The distortion that traps the hole costs 0.43 eV, so that its light would peak at 0.14 eV.", "The remaining notes are on the crystal's structure and ground state.", "The ground state's band edges weren't searched for again with spin–orbit coupling, so its gap with that may be too wide."], "on_the_method": {"known_error": "This sort of defect wasn't checked systematically, but donors' levels deeper than 0.1 eV were 0.4 eV from measured ones on average, and anion vacancies' 0.6 eV; formation energies were 0.5 eV off for Schottky and Frenkel pairs, nearly all in halides, and a like calculation of neutral oxygen vacancies was 0.8 eV off."}}, "run_times": {"this_property": ["Our DFT code, r²SCAN single point (20 atoms, 25 k-points): 14 s on 4 vCPUs (AMD EPYC).", "Our DFT code, r²SCAN single point (20 atoms, 98 k-points): 10 s on 16 vCPUs (AMD EPYC).", "Our DFT code, r²SCAN single point with band energies, 3 runs (20 atoms, 25 k-points): from 8 s (bands at 19 k-points) to 14 s (bands at 26 k-points) on 16 vCPUs (AMD EPYC), summing to 32 s.", "Our DFT code, HSE06 single point with band energies (20 atoms, 32 k-points, bands at 3 k-points): 5.1 min on 16 vCPUs (AMD EPYC).", "Our DFT code, r²SCAN single point with band energies (20 atoms, 49 k-points, bands at 4 k-points): 19 s on 4 vCPUs (AMD EPYC).", "Our DFT code, r²SCAN DFPT Γ-point phonons, permittivity and Born charges with their ground state (20 atoms, 32 k-points, 108-point k-mesh for the density and further k-points of its own for the field's response): 4.3 min on 16 vCPUs (AMD EPYC).", "pydefect, finite-size charge corrections, 72 runs: 2 to 6 s each on 4 vCPUs (AMD EPYC), summing to 3.4 min.", "Its runs, timed or not, include those on the perfect crystal, and any on an element, but not those behind its hull of competing phases."]}}